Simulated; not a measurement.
{"formula": "BaMgZn", "space_group": "P-62m", "property": "magnetic moments under pressure", "method": {"name": "r²SCAN, from cells of slightly less and more volume with the shape and atoms relaxed, at 0 K", "program": "dft", "known_error": "In our tests of r²SCAN on three strongly magnetic metals, the net moment's fall with pressure was within 12% of the measured one in two of them, but three times too small in YFe₂, and in 29 crystals whose d ln m/d ln V was 1 or more, another meta-GGA found no magnetic order in half, and typically differed by a factor of two in the rest."}, "caution": "The crystal's structure or ground state is in some doubt; see the notes after the results.", "structure": {"cell": {"a": 8.365, "c": 4.6}, "sites": [["Ba", "3f", 0.4197, 0, 0], ["Mg", "3g", 0.7801, 0, 0.5], ["Zn", "1a", 0, 0, 0], ["Zn", "2d", "1/3", "2/3", 0.5]], "relaxed_in": "r²SCAN", "starting_structure": "a calculated one from the Alexandria database"}, "values": {"log_moment_slope_with_log_volume": 0.58, "hydrostatic_bulk_modulus_GPa": 24.2}, "ground_state": {"method": "r²SCAN", "program": "dft", "energy_above_hull_meV_per_atom": 42, "magnetic_order": "antiferromagnetic"}, "notes_on_the_results": {"notes": ["With 2% less and more volume (steps of 0.02 in ln V), and the shape and atoms relaxed, in the same magnetic order, the pressure changes by +0.50 and −0.46 GPa, which is a bulk modulus of 24.2 GPa. Each 1% of volume changes a by 0.46% and c by 0.09%.", "The integral of the spin density's size, which is 0.09 μB per atom, changes by −1.30% when squeezed and by +1.02% when stretched, so d ln m/d ln V is 0.58.", "The remaining notes are on the crystal's structure and ground state.", "Another structure of this formula, one from Alexandria in space group C2/m, lies 11 meV per atom below the crystal.", "Only some starts reach its moments, and DFT often gives such a metal moments that the real one lacks, so this one's may not be real."]}, "run_times": {"this_property": ["r²SCAN relaxation in a fixed cell, 7 runs (9 atoms, 396 k-points, spin-polarised): from 39 s to 1.7 min (both of those: 2 steps) on 16 vCPUs, summing to 9.6 min."]}}